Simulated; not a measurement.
{"material": "Ru₂Si on O-terminated diamond(111)", "family": "contacts to diamond", "design": {"semiconductor": "diamond", "face": "(111)", "contact": "Ru2Si", "termination": "O"}, "name": "Ru₂Si on O-terminated diamond(111)", "semiconductor": "diamond", "semiconductor_face": "(111)", "contact": "Ru2Si", "contact_structure": "Co₂Si type", "contact_space_group": "Pnma", "spin": "none, so any magnetic order is left out", "terminating_element": "O", "segregated_element": null, "method": "Periodic cells of alternating semiconductor and contact, each with two interfaces and its own orientation of the contact, which takes the strain. The learned potential PET-MAD chose each cell's endings and arrangement. Our DFT code then relaxed all but the semiconductor's middle in r²SCAN (PAW, 480 eV). A barrier joins r²SCAN's Fermi level to the bulk's HSE06 band edges through the electrostatic potential in that middle, with spin–orbit coupling in the valence edge. It and the interface energy are means of the cell's two interfaces. The interface energy is against the bulk semiconductor and the strained contact, whose strain energy is the learned potential's, at the chemical potentials given, which are in the middle of any range that is left free, and against the pure element for any added atoms. That with no reservoir has each cell at the potentials that favour it least, of those that the two crystals allow. A relaxation has settled once its forces are under 0.12 eV/Å and the next step promises under 0.03 eV, or once they are under 0.35 eV/Å and two steps have gained under 0.03 eV.", "check_against_measurements": {"summary": "This method failed its comparison with measurements on such contacts. Against published hole barriers of 38 contacts on bare or terminated diamond, it was 0.62 eV off (root mean square), and 0.31 eV too high on average. The difference between two contacts or terminations was 0.66 eV off, which ties with the 0.67 eV of predicting none. Compounds and interface energies are unchecked. That comparison came before terminated faces were made to keep their order, and a rerun of most of those cases was no better. The calculated gap is 5.30 eV, against a measured 5.47 (as quoted by Baumann and Nemanich, Journal of Applied Physics 83, 2072, 1998). So these values are this method's, and aren't known to be a real contact's.", "properties": {}}, "notes": ["the interface energy includes the added atoms' binding, against their own gas or crystal, so it can be negative", "every interface is clean and at 0 K; the search lets the outer 3 to 4 Å of each crystal mix, which for a reactive metal can take up most or all of the contact, as that may be only 11 Å thick", "the search is short and can miss the lowest arrangement, and the barriers have no image lowering or band bending", "the k-mesh is shifted to leave out the zone's centre, so states at a band's very edge aren't sampled; a negative barrier means that the Fermi level lies in the band, and its size is rough", "VASP supplied the band edges' small steps from the k-mesh to the true extrema, and the spin–orbit shift", "each face has one terminating atom for each of its outer atoms, and the search favoured arrangements that keep that layer on it under the contact"], "electron_barrier_eV": 3.08, "hole_barrier_eV": 2.22, "hse06_band_gap_eV": 5.3, "interface_energy_J_per_m2": -2.91, "interface_energy_with_no_reservoir_J_per_m2": -2.58, "values_are": "means over the cells", "cells_without_a_result": 0, "barrier_standard_error_eV": 0.37, "barrier_standard_error_is": "from the 0.52 eV by which such a contact's cells usually scatter", "chemical_potentials_against_the_elements_eV": {"C": 0.0, "Ru": -0.3, "Si": -0.6}, "cells": [{"contact_face": "(011)", "contact_strains_percent": [3.7, -4.3], "area_angstrom2": 43.9, "formula": "C144O16Ru26Si16", "electron_barrier_eV": 2.77, "hole_barrier_eV": 2.53, "interface_energy_J_per_m2": -3.02, "k_mesh": [6, 4, 1], "largest_force_eV_per_angstrom": 0.166, "relaxation_settled": true, "thickest_mixed_layer_angstrom": 0.0, "contact_atoms": 42, "contact_atoms_over_3.6_angstrom_from_the_semiconductors": 32, "structure_from_the_learned_potential": {"lattice_angstrom": [[5.035, 0.0, 0.0], [0.0, 8.722, 0.0], [-0.024, 0.416, 33.156]], "species": ["Ru", "Ru", "Ru", "Ru", "Ru", "Ru", "Ru", "Si", "Si", "Si", "Si", "O", "O", "O", "O", "O", "O", "O", "O", "C", "C", "C", "C", "C", "C", "C", "C", "C", "C", "C", "C", "C", "C", "C", "C", "C", "C", "C", "C", "C", "C", "C", "C", "C", "C", "C", "C", "C", "C", "C", "C", "C", "C", "C", "C", "C", "C", "C", "C", "C", "C", "C", "C", "C", "C", "C", "C", "C", "C", "C", "C", "C", "C", "C", "C", "C", "C", "C", "C", "C", "C", "C", "C", "C", "C", "C", "C", "C", "C", "C", "C", "C", "C", "C", "C", "C", "C", "C", "C", "C", "C", "C", "C", "C", "C", "C", "C", "C", "C", "C", "C", "C", "C", "C", "C", "C", "C", "C", "C", "C", "C", "C", "C", "C", "C", "C", "C", "C", "C", "C", "C", "C", "C", "C", "C", "C", "C", "C", "C", "C", "C", "C", "C", "C", "C", "C", "C", "C", "C", "C", "C", "C", "C", "C", "C", "C", "C", "C", "C", "C", "C", "C", "C", "O", "O", "O", "O", "O", "O", "O", "O", "Si", "Si", "Si", "Ru", "Si", "Ru", "Ru", "Ru", "Ru", "Ru", "Ru", "Ru", "Ru", "Si", "Si", "Si", "Si", "Ru", "Ru", "Ru", "Ru", "Ru", "Ru", "Ru", "Ru", "Si", "Si", "Si", "Si", "Ru", "Ru"], "cartesian_positions_angstrom": [[1.209, 5.704, -13.223], [3.883, 1.318, -12.964], [3.729, 6.036, -12.865], [1.402, 1.853, -12.805], [4.76, 3.72, -12.208], [0.358, 8.029, -12.174], [2.36, 4.205, -11.494], [2.461, 7.33, -11.548], [2.585, 1.514, -10.877], [0.064, 1.492, -10.905], [4.949, 5.849, -10.798], [2.533, 7.293, -9.917], [1.197, 5.109, -9.919], [0.006, 2.86, -9.902], [5.01, 7.262, -9.886], [2.532, 2.859, -9.878], [1.3, 0.744, -9.858], [3.745, 5.085, -9.887], [3.799, 0.737, -9.87], [2.521, 7.273, -8.524], [1.249, 5.086, -8.489], [5.031, 2.899, -8.489], [5.029, 7.272, -8.48], [3.763, 5.086, -8.475], [2.519, 2.908, -8.456], [1.269, 0.727, -8.418], [3.78, 0.732, -8.424], [2.508, 5.818, -7.98], [1.253, 3.63, -7.977], [1.262, 7.986, -7.968], [5.03, 5.816, -7.961], [3.774, 3.634, -7.965], [3.774, 7.995, -7.965], [0.006, 1.456, -7.941], [2.52, 1.457, -7.929], [2.513, 5.819, -6.429], [1.26, 3.638, -6.425], [-0.002, 5.814, -6.422], [3.774, 3.631, -6.419], [1.263, 7.995, -6.422], [3.772, 7.99, -6.42], [0.004, 1.452, -6.407], [2.52, 1.455, -6.399], [3.774, 6.54, -5.907], [2.517, 4.365, -5.912], [1.258, 6.542, -5.909], [5.035, 4.36, -5.908], [5.034, -0.006, -5.905], [2.521, 8.718, -5.899], [1.259, 2.186, -5.898], [3.78, 2.179, -5.894], [2.518, 4.365, -4.37], [3.772, 6.539, -4.365], [2.515, 8.722, -4.362], [1.257, 6.539, -4.366], [-0.001, 4.358, -4.364], [-0.0, 8.717, -4.364], [1.261, 2.181, -4.361], [3.778, 2.18, -4.36], [3.776, 5.087, -3.852], [1.258, 5.085, -3.852], [-0.003, 7.264, -3.852], [3.776, 0.725, -3.85], [2.515, 7.269, -3.852], [1.257, 0.726, -3.849], [0.001, 2.906, -3.848], [2.519, 2.912, -3.85], [3.777, 5.088, -2.313], [1.259, 5.088, -2.313], [0.0, 7.268, -2.313], [3.777, 0.727, -2.313], [2.518, 7.268, -2.313], [1.259, 0.727, -2.313], [0.0, 2.907, -2.313], [2.518, 2.907, -2.313], [0.0, 5.814, -1.799], [2.518, 5.814, -1.799], [1.259, 7.995, -1.799], [0.0, 1.454, -1.799], [3.777, 7.995, -1.799], [2.518, 1.454, -1.799], [1.259, 3.634, -1.799], [3.777, 3.634, -1.799], [0.0, 5.814, -0.257], [2.518, 5.814, -0.257], [1.259, 7.995, -0.257], [0.0, 1.454, -0.257], [3.777, 7.995, -0.257], [2.518, 1.454, -0.257], [1.259, 3.634, -0.257], [3.777, 3.634, -0.257], [1.259, 6.541, 0.257], [3.777, 6.541, 0.257], [2.518, 8.722, 0.257], [1.259, 2.18, 0.257], [0.0, 0.0, 0.257], [3.777, 2.18, 0.257], [2.518, 4.361, 0.257], [0.0, 4.361, 0.257], [1.259, 6.541, 1.799], [3.777, 6.541, 1.799], [2.518, 8.722, 1.799], [1.259, 2.18, 1.799], [0.0, 0.0, 1.799], [3.777, 2.18, 1.799], [2.518, 4.361, 1.799], [0.0, 4.361, 1.799], [2.518, 7.268, 2.313], [0.0, 7.268, 2.313], [3.777, 0.727, 2.313], [2.518, 2.907, 2.313], [1.259, 0.727, 2.313], [0.0, 2.907, 2.313], [3.777, 5.088, 2.313], [1.259, 5.088, 2.313], [2.521, 7.268, 3.852], [0.001, 7.268, 3.852], [3.778, 0.728, 3.848], [2.52, 2.907, 3.846], [1.258, 0.722, 3.848], [-0.0, 2.912, 3.851], [3.772, 5.087, 3.853], [1.254, 5.093, 3.855], [0.002, 1.454, 4.356], [3.78, 7.994, 4.363], [1.26, 7.989, 4.364], [2.516, 1.452, 4.355], [-0.007, 5.817, 4.371], [2.516, 5.817, 4.378], [1.262, 3.636, 4.354], [3.775, 3.635, 4.361], [0.001, 1.452, 5.891], [2.517, 1.45, 5.891], [3.778, 7.99, 5.903], [1.254, 7.994, 5.904], [1.26, 3.645, 5.894], [3.784, 3.633, 5.902], [-0.0, 5.819, 5.918], [2.516, 5.818, 5.926], [3.776, 2.178, 6.399], [1.26, 2.189, 6.392], [2.518, 8.714, 6.409], [5.032, 8.716, 6.415], [2.524, 4.358, 6.419], [0.001, 4.365, 6.422], [1.255, 6.546, 6.431], [3.782, 6.542, 6.435], [1.252, 2.189, 7.922], [3.77, 2.191, 7.929], [2.522, 8.716, 7.952], [-0.0, -0.008, 7.957], [2.516, 4.356, 7.968], [5.034, 4.366, 7.976], [3.786, 6.553, 7.986], [1.253, 6.544, 7.979], [3.782, 0.742, 8.414], [1.255, 0.739, 8.403], [5.028, 2.908, 8.447], [2.507, 2.895, 8.47], [3.773, 5.091, 8.475], [2.519, 7.259, 8.486], [1.257, 5.085, 8.482], [0.01, 7.275, 8.55], [1.243, 0.751, 9.83], [3.78, 0.738, 9.851], [5.021, 2.864, 9.87], [2.514, 2.859, 9.882], [2.51, 7.256, 9.899], [3.753, 5.113, 9.896], [1.266, 5.094, 9.907], [0.016, 7.288, 9.953], [2.518, 5.846, 10.821], [5.006, 1.51, 10.865], [2.497, 1.482, 10.868], [5.019, 4.279, 11.407], [0.114, 7.521, 11.595], [2.929, 8.099, 12.189], [2.285, 3.77, 12.207], [1.187, 1.289, 12.791], [3.756, 1.863, 12.889], [1.306, 6.12, 12.956], [3.838, 5.76, 13.001], [4.744, 8.136, 14.15], [0.361, 3.688, 14.044], [2.785, 3.967, 14.429], [2.265, 8.348, 14.399], [0.269, 6.025, 15.308], [4.766, 1.684, 15.345], [2.885, 6.251, 15.44], [2.125, 1.849, 15.41], [3.902, 3.707, 16.474], [1.16, 8.074, 16.569], [1.371, 4.269, 16.613], [3.678, 8.631, 16.646], [4.611, 6.105, 17.659], [0.427, 1.767, 17.732], [2.821, 1.938, 17.794], [2.243, 6.291, 17.799], [0.252, 4.003, 18.719], [4.763, 8.389, 18.756], [2.848, 4.169, 19.029], [2.215, 8.626, 19.094]]}, "structure_relaxed_in_r2scan": {"lattice_angstrom": [[5.035, 0.0, 0.0], [0.0, 8.722, 0.0], [-0.054, 0.392, 33.196]], "species": ["Ru", "Ru", "Ru", "Ru", "Ru", "Ru", "Ru", "Si", "Si", "Si", "Si", "O", "O", "O", "O", "O", "O", "O", "O", "C", "C", "C", "C", "C", "C", "C", "C", "C", "C", "C", "C", "C", "C", "C", "C", "C", "C", "C", "C", "C", "C", "C", "C", "C", "C", "C", "C", "C", "C", "C", "C", "C", "C", "C", "C", "C", "C", "C", "C", "C", "C", "C", "C", "C", "C", "C", "C", "C", "C", "C", "C", "C", "C", "C", "C", "C", "C", "C", "C", "C", "C", "C", "C", "C", "C", "C", "C", "C", "C", "C", "C", "C", "C", "C", "C", "C", "C", "C", "C", "C", "C", "C", "C", "C", "C", "C", "C", "C", "C", "C", "C", "C", "C", "C", "C", "C", "C", "C", "C", "C", "C", "C", "C", "C", "C", "C", "C", "C", "C", "C", "C", "C", "C", "C", "C", "C", "C", "C", "C", "C", "C", "C", "C", "C", "C", "C", "C", "C", "C", "C", "C", "C", "C", "C", "C", "C", "C", "C", "C", "C", "C", "C", "C", "O", "O", "O", "O", "O", "O", "O", "O", "Si", "Si", "Si", "Ru", "Si", "Ru", "Ru", "Ru", "Ru", "Ru", "Ru", "Ru", "Ru", "Si", "Si", "Si", "Si", "Ru", "Ru", "Ru", "Ru", "Ru", "Ru", "Ru", "Ru", "Si", "Si", "Si", "Si", "Ru", "Ru"], "cartesian_positions_angstrom": [[1.202, 5.698, -13.271], [3.893, 1.297, -13.027], [3.701, 5.993, -12.868], [1.447, 1.843, -12.828], [4.745, 3.706, -12.225], [0.341, 7.999, -12.146], [2.324, 4.224, -11.572], [2.444, 7.312, -11.553], [2.599, 1.486, -10.9], [0.077, 1.488, -10.935], [4.935, 5.834, -10.815], [2.529, 7.301, -9.906], [1.196, 5.124, -9.912], [0.013, 2.846, -9.902], [5.014, 7.252, -9.882], [2.544, 2.851, -9.892], [1.303, 0.746, -9.861], [3.752, 5.077, -9.868], [3.806, 0.739, -9.873], [2.519, 7.275, -8.53], [1.248, 5.093, -8.5], [5.037, 2.895, -8.5], [5.032, 7.267, -8.489], [3.769, 5.087, -8.48], [2.522, 2.908, -8.484], [1.268, 0.73, -8.432], [3.783, 0.729, -8.433], [2.513, 5.818, -7.987], [1.256, 3.634, -7.988], [1.261, 7.992, -7.976], [5.032, 5.815, -7.96], [3.778, 3.633, -7.975], [3.776, 7.993, -7.972], [0.005, 1.455, -7.944], [2.522, 1.46, -7.941], [2.512, 5.82, -6.436], [1.26, 3.639, -6.433], [-0.0, 5.812, -6.426], [3.778, 3.634, -6.429], [1.261, 7.99, -6.428], [3.774, 7.99, -6.427], [0.003, 1.452, -6.41], [2.521, 1.458, -6.407], [3.776, 6.538, -5.913], [2.518, 4.365, -5.92], [1.257, 6.54, -5.911], [5.036, 4.36, -5.914], [5.036, -0.006, -5.908], [2.519, 8.72, -5.908], [1.258, 2.186, -5.905], [3.781, 2.184, -5.902], [2.518, 4.364, -4.374], [3.774, 6.539, -4.37], [2.516, 8.722, -4.367], [1.259, 6.54, -4.369], [0.002, 4.36, -4.371], [0.0, 8.718, -4.366], [1.262, 2.184, -4.365], [3.778, 2.183, -4.364], [3.778, 5.086, -3.857], [1.259, 5.087, -3.856], [-0.001, 7.264, -3.855], [3.777, 0.726, -3.854], [2.517, 7.268, -3.855], [1.257, 0.728, -3.854], [0.002, 2.908, -3.853], [2.519, 2.912, -3.854], [3.777, 5.088, -2.313], [1.259, 5.088, -2.313], [0.0, 7.268, -2.313], [3.777, 0.727, -2.313], [2.518, 7.268, -2.313], [1.259, 0.727, -2.313], [0.0, 2.907, -2.313], [2.518, 2.907, -2.313], [0.0, 5.814, -1.799], [2.518, 5.814, -1.799], [1.259, 7.995, -1.799], [0.0, 1.454, -1.799], [3.777, 7.995, -1.799], [2.518, 1.454, -1.799], [1.259, 3.634, -1.799], [3.777, 3.634, -1.799], [0.0, 5.814, -0.257], [2.518, 5.814, -0.257], [1.259, 7.995, -0.257], [0.0, 1.454, -0.257], [3.777, 7.995, -0.257], [2.518, 1.454, -0.257], [1.259, 3.634, -0.257], [3.777, 3.634, -0.257], [1.259, 6.541, 0.257], [3.777, 6.541, 0.257], [2.518, 8.722, 0.257], [1.259, 2.18, 0.257], [0.0, 0.0, 0.257], [3.777, 2.18, 0.257], [2.518, 4.361, 0.257], [0.0, 4.361, 0.257], [1.259, 6.541, 1.799], [3.777, 6.541, 1.799], [2.518, 8.722, 1.799], [1.259, 2.18, 1.799], [0.0, 0.0, 1.799], [3.777, 2.18, 1.799], [2.518, 4.361, 1.799], [0.0, 4.361, 1.799], [2.518, 7.268, 2.313], [0.0, 7.268, 2.313], [3.777, 0.727, 2.313], [2.518, 2.907, 2.313], [1.259, 0.727, 2.313], [0.0, 2.907, 2.313], [3.777, 5.088, 2.313], [1.259, 5.088, 2.313], [2.522, 7.266, 3.856], [0.003, 7.267, 3.855], [3.779, 0.724, 3.852], [2.514, 2.906, 3.854], [1.26, 0.724, 3.852], [-0.005, 2.908, 3.854], [3.773, 5.089, 3.857], [1.254, 5.089, 3.858], [0.001, 1.452, 4.364], [3.78, 7.992, 4.37], [1.263, 7.992, 4.369], [2.519, 1.451, 4.362], [-0.004, 5.815, 4.375], [2.514, 5.815, 4.375], [1.254, 3.637, 4.366], [3.772, 3.637, 4.367], [-0.001, 1.454, 5.9], [2.517, 1.455, 5.898], [3.782, 7.991, 5.91], [1.26, 7.99, 5.91], [1.254, 3.637, 5.907], [3.773, 3.636, 5.908], [-0.001, 5.811, 5.922], [2.518, 5.812, 5.925], [3.775, 2.183, 6.408], [1.257, 2.185, 6.406], [2.522, 8.718, 6.414], [5.038, 8.718, 6.418], [2.514, 4.356, 6.432], [-0.006, 4.358, 6.437], [1.255, 6.541, 6.438], [3.781, 6.543, 6.441], [1.254, 2.186, 7.933], [3.772, 2.183, 7.938], [2.519, 8.712, 7.956], [0.003, -0.003, 7.96], [2.512, 4.354, 7.98], [5.03, 4.362, 7.995], [3.784, 6.545, 7.996], [1.255, 6.545, 7.987], [3.778, 0.734, 8.419], [1.261, 0.738, 8.412], [5.029, 2.9, 8.47], [2.511, 2.893, 8.478], [3.765, 5.088, 8.507], [2.52, 7.257, 8.505], [1.254, 5.087, 8.499], [0.009, 7.279, 8.558], [1.257, 0.752, 9.825], [3.772, 0.74, 9.852], [5.03, 2.852, 9.878], [2.516, 2.854, 9.875], [2.507, 7.252, 9.904], [3.735, 5.101, 9.911], [1.248, 5.084, 9.898], [0.007, 7.292, 9.943], [2.48, 5.821, 10.837], [5.015, 1.477, 10.878], [2.506, 1.488, 10.881], [4.93, 4.232, 11.541], [0.162, 7.586, 11.616], [2.934, 8.013, 12.152], [2.221, 3.73, 12.247], [1.223, 1.203, 12.792], [3.806, 1.862, 12.894], [1.221, 6.042, 12.96], [3.786, 5.732, 13.066], [4.685, 8.102, 14.184], [0.355, 3.663, 14.122], [2.834, 3.844, 14.446], [2.224, 8.224, 14.366], [0.308, 5.999, 15.361], [4.743, 1.612, 15.383], [2.888, 6.154, 15.434], [2.131, 1.748, 15.419], [3.874, 3.622, 16.545], [1.196, 8.008, 16.583], [1.355, 4.188, 16.654], [3.698, 8.532, 16.675], [4.61, 6.044, 17.687], [0.41, 1.679, 17.751], [2.819, 1.862, 17.806], [2.219, 6.228, 17.797], [0.298, 3.916, 18.767], [4.712, 8.308, 18.813], [2.862, 4.182, 19.08], [2.14, 8.575, 19.117]]}}, {"contact_face": "(011)", "contact_strains_percent": [3.7, -4.3], "area_angstrom2": 43.9, "formula": "C144O16Ru26Si16", "electron_barrier_eV": 3.39, "hole_barrier_eV": 1.91, "interface_energy_J_per_m2": -2.8, "rough_electron_barriers_at_the_semiconductors_upper_and_lower_faces_from_the_field_in_its_middle_eV": [3.81, 2.97], "k_mesh": [6, 4, 1], "largest_force_eV_per_angstrom": 0.198, "relaxation_settled": true, "thickest_mixed_layer_angstrom": 0.0, "contact_atoms": 42, "contact_atoms_over_3.6_angstrom_from_the_semiconductors": 33, "structure_from_the_learned_potential": {"lattice_angstrom": [[5.035, 0.0, 0.0], [0.0, 8.722, 0.0], [0.852, 4.282, 33.394]], "species": ["Ru", "Ru", "Ru", "Ru", "Ru", "Ru", "Si", "Ru", "Si", "Si", "Si", "O", "O", "O", "O", "O", "O", "O", "O", "C", "C", "C", "C", "C", "C", "C", "C", "C", "C", "C", "C", "C", "C", "C", "C", "C", "C", "C", "C", "C", "C", "C", "C", "C", "C", "C", "C", "C", "C", "C", "C", "C", "C", "C", "C", "C", "C", "C", "C", "C", "C", "C", "C", "C", "C", "C", "C", "C", "C", "C", "C", "C", "C", "C", "C", "C", "C", "C", "C", "C", "C", "C", "C", "C", "C", "C", "C", "C", "C", "C", "C", "C", "C", "C", "C", "C", "C", "C", "C", "C", "C", "C", "C", "C", "C", "C", "C", "C", "C", "C", "C", "C", "C", "C", "C", "C", "C", "C", "C", "C", "C", "C", "C", "C", "C", "C", "C", "C", "C", "C", "C", "C", "C", "C", "C", "C", "C", "C", "C", "C", "C", "C", "C", "C", "C", "C", "C", "C", "C", "C", "C", "C", "C", "C", "C", "C", "C", "C", "C", "C", "C", "C", "C", "O", "O", "O", "O", "O", "O", "O", "O", "Si", "Si", "Ru", "Si", "Si", "Ru", "Ru", "Ru", "Ru", "Ru", "Ru", "Ru", "Ru", "Si", "Si", "Si", "Si", "Ru", "Ru", "Ru", "Ru", "Ru", "Ru", "Ru", "Ru", "Si", "Si", "Si", "Si", "Ru", "Ru"], "cartesian_positions_angstrom": [[2.574, 3.562, -12.992], [0.037, 3.927, -12.954], [2.499, 8.4, -12.877], [4.962, 7.818, -12.798], [1.014, 1.583, -12.185], [1.669, 5.905, -12.179], [3.9, 5.35, -11.597], [3.758, 2.099, -11.39], [1.237, 8.013, -10.877], [3.746, 8.053, -10.868], [1.256, 3.664, -10.823], [3.789, 5.106, -9.946], [5.042, 2.917, -9.901], [1.251, 0.68, -9.896], [2.476, 2.92, -9.89], [1.255, 5.072, -9.897], [3.762, 0.681, -9.87], [2.519, 7.286, -9.851], [5.016, 7.297, -9.834], [3.782, 5.105, -8.542], [1.254, 0.72, -8.481], [2.515, 2.91, -8.473], [5.026, 2.911, -8.479], [1.26, 5.09, -8.486], [3.769, 0.73, -8.45], [-0.003, 7.274, -8.407], [2.517, 7.274, -8.413], [3.773, 3.646, -7.987], [-0.003, 1.456, -7.97], [-0.0, 5.813, -7.971], [2.519, 5.813, -7.971], [2.51, 1.456, -7.965], [1.256, 3.637, -7.956], [1.257, 8.001, -7.93], [3.774, 8.002, -7.918], [3.777, 3.635, -6.433], [-0.001, 1.455, -6.421], [5.035, 5.807, -6.423], [1.254, 3.63, -6.415], [2.519, 5.81, -6.419], [2.513, 1.456, -6.415], [1.258, 8.0, -6.402], [3.775, 8.002, -6.394], [3.777, 2.182, -5.908], [-0.005, 4.36, -5.908], [2.519, 4.358, -5.914], [1.256, 6.542, -5.903], [1.254, 2.178, -5.9], [3.779, 6.54, -5.907], [2.514, 8.724, -5.888], [-0.0, 0.005, -5.892], [3.778, 2.185, -4.364], [1.26, 6.539, -4.361], [5.035, 4.364, -4.366], [2.519, 4.36, -4.369], [1.257, 2.184, -4.359], [2.515, 0.002, -4.355], [3.777, 6.54, -4.368], [5.036, 0.007, -4.357], [3.775, 5.089, -3.852], [1.261, 5.087, -3.852], [-0.001, 7.27, -3.852], [3.774, 0.73, -3.849], [2.519, 7.267, -3.85], [1.259, 0.73, -3.847], [-0.002, 2.914, -3.854], [2.519, 2.909, -3.853], [3.777, 5.088, -2.313], [1.259, 5.088, -2.313], [0.0, 7.268, -2.313], [3.777, 0.727, -2.313], [2.518, 7.268, -2.313], [1.259, 0.727, -2.313], [0.0, 2.907, -2.313], [2.518, 2.907, -2.313], [0.0, 5.814, -1.799], [2.518, 5.814, -1.799], [1.259, 7.995, -1.799], [0.0, 1.454, -1.799], [3.777, 7.995, -1.799], [2.518, 1.454, -1.799], [1.259, 3.634, -1.799], [3.777, 3.634, -1.799], [0.0, 5.814, -0.257], [2.518, 5.814, -0.257], [1.259, 7.995, -0.257], [0.0, 1.454, -0.257], [3.777, 7.995, -0.257], [2.518, 1.454, -0.257], [1.259, 3.634, -0.257], [3.777, 3.634, -0.257], [1.259, 6.541, 0.257], [3.777, 6.541, 0.257], [2.518, 8.722, 0.257], [1.259, 2.18, 0.257], [0.0, 0.0, 0.257], [3.777, 2.18, 0.257], [2.518, 4.361, 0.257], [0.0, 4.361, 0.257], [1.259, 6.541, 1.799], [3.777, 6.541, 1.799], [2.518, 8.722, 1.799], [1.259, 2.18, 1.799], [0.0, 0.0, 1.799], [3.777, 2.18, 1.799], [2.518, 4.361, 1.799], [0.0, 4.361, 1.799], [2.518, 7.268, 2.313], [0.0, 7.268, 2.313], [3.777, 0.727, 2.313], [2.518, 2.907, 2.313], [1.259, 0.727, 2.313], [0.0, 2.907, 2.313], [3.777, 5.088, 2.313], [1.259, 5.088, 2.313], [2.516, 7.262, 3.851], [0.008, 7.264, 3.848], [3.783, 0.729, 3.851], [2.522, 2.908, 3.85], [1.263, 0.726, 3.855], [0.005, 2.913, 3.854], [3.78, 5.087, 3.851], [1.262, 5.083, 3.852], [3.781, 7.992, 4.354], [1.261, 7.994, 4.361], [1.267, 3.631, 4.372], [5.04, 5.81, 4.365], [2.523, 1.458, 4.364], [3.777, 3.634, 4.373], [5.04, 1.462, 4.364], [2.52, 5.804, 4.365], [1.261, 7.992, 5.89], [3.778, 7.99, 5.891], [5.037, 5.813, 5.903], [2.522, 5.809, 5.902], [1.267, 3.627, 5.915], [2.525, 1.454, 5.91], [3.78, 3.631, 5.917], [5.037, 1.458, 5.908], [2.517, 8.718, 6.405], [5.038, 0.001, 6.403], [3.773, 6.532, 6.415], [1.265, 6.537, 6.411], [2.524, 4.355, 6.436], [5.04, 4.356, 6.419], [3.777, 2.185, 6.436], [1.265, 2.179, 6.438], [2.524, 8.719, 7.933], [5.041, -0.0, 7.927], [1.26, 6.543, 7.949], [3.78, 6.531, 7.947], [5.045, 4.354, 7.952], [3.78, 2.179, 7.988], [1.268, 2.174, 7.991], [2.528, 4.345, 7.992], [5.031, 7.278, 8.417], [2.521, 7.274, 8.436], [3.785, 0.725, 8.457], [1.263, 0.717, 8.478], [1.268, 5.088, 8.47], [5.043, 2.897, 8.502], [3.79, 5.075, 8.499], [2.524, 2.886, 8.568], [4.955, 7.249, 9.817], [1.272, 0.785, 9.846], [3.771, 0.745, 9.846], [2.544, 7.266, 9.856], [1.292, 5.114, 9.864], [5.046, 2.928, 9.924], [3.798, 5.078, 9.911], [2.542, 2.912, 9.982], [0.065, 4.403, 10.706], [3.762, 8.099, 10.758], [1.17, 8.095, 11.195], [2.418, 2.501, 11.57], [2.049, 6.155, 12.238], [0.084, 1.732, 12.116], [4.426, 6.319, 12.443], [0.992, 4.155, 12.854], [3.093, 8.691, 12.964], [3.534, 3.882, 13.268], [0.634, 8.374, 13.638], [1.8, 1.99, 14.285], [2.371, 6.268, 14.503], [4.83, 6.088, 14.711], [4.383, 1.761, 14.384], [2.502, 3.998, 15.567], [1.842, 8.417, 15.659], [5.136, 3.877, 15.632], [4.167, 8.196, 15.762], [0.955, 6.376, 16.859], [3.328, 1.985, 16.635], [3.51, 5.794, 16.95], [0.778, 1.468, 16.83], [1.768, 3.921, 17.969], [2.474, 8.357, 17.99], [4.896, 8.151, 18.104], [4.405, 3.747, 18.005], [2.38, 6.05, 18.988], [1.846, 1.721, 19.002], [4.988, 5.752, 19.364], [4.316, 1.527, 19.232]]}, "structure_relaxed_in_r2scan": {"lattice_angstrom": [[5.035, 0.0, 0.0], [0.0, 8.722, 0.0], [0.806, 4.449, 33.442]], "species": ["Ru", "Ru", "Ru", "Ru", "Ru", "Ru", "Si", "Ru", "Si", "Si", "Si", "O", "O", "O", "O", "O", "O", "O", "O", "C", "C", "C", "C", "C", "C", "C", "C", "C", "C", "C", "C", "C", "C", "C", "C", "C", "C", "C", "C", "C", "C", "C", "C", "C", "C", "C", "C", "C", "C", "C", "C", "C", "C", "C", "C", "C", "C", "C", "C", "C", "C", "C", "C", "C", "C", "C", "C", "C", "C", "C", "C", "C", "C", "C", "C", "C", "C", "C", "C", "C", "C", "C", "C", "C", "C", "C", "C", "C", "C", "C", "C", "C", "C", "C", "C", "C", "C", "C", "C", "C", "C", "C", "C", "C", "C", "C", "C", "C", "C", "C", "C", "C", "C", "C", "C", "C", "C", "C", "C", "C", "C", "C", "C", "C", "C", "C", "C", "C", "C", "C", "C", "C", "C", "C", "C", "C", "C", "C", "C", "C", "C", "C", "C", "C", "C", "C", "C", "C", "C", "C", "C", "C", "C", "C", "C", "C", "C", "C", "C", "C", "C", "C", "C", "O", "O", "O", "O", "O", "O", "O", "O", "Si", "Si", "Ru", "Si", "Si", "Ru", "Ru", "Ru", "Ru", "Ru", "Ru", "Ru", "Ru", "Si", "Si", "Si", "Si", "Ru", "Ru", "Ru", "Ru", "Ru", "Ru", "Ru", "Ru", "Si", "Si", "Si", "Si", "Ru", "Ru"], "cartesian_positions_angstrom": [[2.5, 3.514, -13.074], [-0.077, 3.827, -12.978], [2.537, 8.362, -12.887], [4.985, 7.704, -12.793], [0.934, 1.524, -12.221], [1.653, 5.778, -12.134], [3.935, 5.395, -11.624], [3.633, 2.011, -11.569], [1.248, 8.005, -10.886], [3.761, 8.015, -10.874], [1.209, 3.625, -10.83], [3.797, 5.117, -9.95], [5.026, 2.898, -9.889], [1.263, 0.663, -9.895], [2.467, 2.916, -9.909], [1.251, 5.052, -9.896], [3.772, 0.664, -9.883], [2.52, 7.285, -9.853], [5.036, 7.294, -9.824], [3.793, 5.101, -8.562], [1.254, 0.712, -8.493], [2.509, 2.91, -8.503], [5.03, 2.906, -8.492], [1.264, 5.086, -8.497], [3.773, 0.717, -8.474], [0.006, 7.272, -8.409], [2.522, 7.271, -8.417], [3.774, 3.639, -8.004], [-0.004, 1.45, -7.981], [0.005, 5.811, -7.974], [2.528, 5.81, -7.987], [2.513, 1.452, -7.987], [1.256, 3.635, -7.969], [1.262, 7.997, -7.925], [3.779, 7.996, -7.921], [3.775, 3.639, -6.445], [-0.002, 1.455, -6.433], [5.031, 5.806, -6.427], [1.258, 3.632, -6.429], [2.523, 5.805, -6.432], [2.516, 1.455, -6.434], [1.259, 7.999, -6.397], [3.776, 7.997, -6.394], [3.774, 2.183, -5.924], [-0.002, 4.357, -5.916], [2.52, 4.356, -5.918], [1.26, 6.534, -5.913], [1.258, 2.179, -5.918], [3.775, 6.535, -5.904], [2.518, 8.728, -5.896], [-0.001, 0.008, -5.895], [3.773, 2.185, -4.376], [1.259, 6.537, -4.371], [5.034, 4.356, -4.372], [2.516, 4.36, -4.372], [1.257, 2.182, -4.375], [2.516, 0.001, -4.361], [3.776, 6.537, -4.364], [5.036, 0.002, -4.36], [3.776, 5.083, -3.855], [1.257, 5.085, -3.855], [-0.0, 7.265, -3.854], [3.775, 0.731, -3.854], [2.516, 7.265, -3.853], [1.259, 0.731, -3.851], [-0.002, 2.905, -3.856], [2.515, 2.907, -3.857], [3.777, 5.088, -2.313], [1.259, 5.088, -2.313], [0.0, 7.268, -2.313], [3.777, 0.727, -2.313], [2.518, 7.268, -2.313], [1.259, 0.727, -2.313], [0.0, 2.907, -2.313], [2.518, 2.907, -2.313], [0.0, 5.814, -1.799], [2.518, 5.814, -1.799], [1.259, 7.995, -1.799], [0.0, 1.454, -1.799], [3.777, 7.995, -1.799], [2.518, 1.454, -1.799], [1.259, 3.634, -1.799], [3.777, 3.634, -1.799], [0.0, 5.814, -0.257], [2.518, 5.814, -0.257], [1.259, 7.995, -0.257], [0.0, 1.454, -0.257], [3.777, 7.995, -0.257], [2.518, 1.454, -0.257], [1.259, 3.634, -0.257], [3.777, 3.634, -0.257], [1.259, 6.541, 0.257], [3.777, 6.541, 0.257], [2.518, 8.722, 0.257], [1.259, 2.18, 0.257], [0.0, 0.0, 0.257], [3.777, 2.18, 0.257], [2.518, 4.361, 0.257], [0.0, 4.361, 0.257], [1.259, 6.541, 1.799], [3.777, 6.541, 1.799], [2.518, 8.722, 1.799], [1.259, 2.18, 1.799], [0.0, 0.0, 1.799], [3.777, 2.18, 1.799], [2.518, 4.361, 1.799], [0.0, 4.361, 1.799], [2.518, 7.268, 2.313], [0.0, 7.268, 2.313], [3.777, 0.727, 2.313], [2.518, 2.907, 2.313], [1.259, 0.727, 2.313], [0.0, 2.907, 2.313], [3.777, 5.088, 2.313], [1.259, 5.088, 2.313], [2.517, 7.264, 3.852], [-0.002, 7.268, 3.85], [3.776, 0.729, 3.856], [2.517, 2.909, 3.855], [1.255, 0.726, 3.855], [-0.002, 2.911, 3.857], [3.775, 5.089, 3.855], [1.258, 5.085, 3.854], [3.774, 7.993, 4.363], [1.259, 7.991, 4.362], [1.26, 3.633, 4.373], [5.036, 5.813, 4.366], [2.515, 1.457, 4.366], [3.774, 3.636, 4.37], [5.035, 1.461, 4.371], [2.514, 5.808, 4.37], [1.258, 7.999, 5.895], [3.778, 7.996, 5.897], [5.035, 5.811, 5.906], [2.517, 5.807, 5.913], [1.261, 3.629, 5.92], [2.519, 1.456, 5.909], [3.778, 3.63, 5.915], [5.036, 1.459, 5.916], [2.518, 8.723, 6.406], [5.037, 0.005, 6.41], [3.773, 6.536, 6.413], [1.259, 6.544, 6.413], [2.521, 4.349, 6.44], [5.036, 4.357, 6.426], [3.773, 2.184, 6.438], [1.265, 2.181, 6.442], [2.516, 8.724, 7.933], [5.037, 0.004, 7.933], [1.258, 6.548, 7.954], [3.772, 6.535, 7.949], [5.037, 4.36, 7.963], [3.774, 2.177, 7.995], [1.26, 2.178, 8.002], [2.518, 4.356, 8.004], [5.023, 7.281, 8.426], [2.515, 7.282, 8.446], [3.778, 0.722, 8.456], [1.26, 0.715, 8.49], [1.259, 5.097, 8.485], [5.034, 2.903, 8.508], [3.783, 5.083, 8.507], [2.518, 2.892, 8.571], [4.927, 7.258, 9.816], [1.268, 0.767, 9.853], [3.779, 0.748, 9.838], [2.541, 7.277, 9.858], [1.262, 5.13, 9.871], [5.037, 2.932, 9.917], [3.793, 5.079, 9.916], [2.525, 2.915, 9.98], [0.047, 4.385, 10.711], [3.746, 8.114, 10.756], [1.131, 8.065, 11.199], [2.466, 2.464, 11.57], [1.972, 6.093, 12.201], [0.076, 1.732, 12.184], [4.359, 6.336, 12.446], [0.926, 4.124, 12.897], [2.992, 8.817, 12.903], [3.434, 3.947, 13.286], [0.538, 8.385, 13.631], [1.727, 2.002, 14.394], [2.366, 6.389, 14.456], [4.796, 6.059, 14.69], [4.272, 1.85, 14.418], [2.43, 4.061, 15.584], [1.747, 8.433, 15.676], [5.05, 3.883, 15.648], [4.115, 8.262, 15.717], [0.872, 6.398, 16.812], [3.299, 2.011, 16.682], [3.404, 5.834, 16.921], [0.764, 1.498, 16.907], [1.688, 3.927, 18.004], [2.435, 8.35, 18.019], [4.867, 8.226, 18.057], [4.31, 3.832, 18.006], [2.369, 6.026, 19.019], [1.749, 1.696, 19.1], [4.93, 5.858, 19.323], [4.199, 1.639, 19.246]]}}], "notes_on_the_results": {"notes": ["the search could add or remove atoms at the chemical potentials given, as if from a reservoir, and the interface energy includes what that gained; had the two crystals been their only source, with pure elements left over, the same cells would give −2.58 J/m², or less if those elements reacted in turn"]}, "run_times": ["structure search with the learned potential PET-MAD, 2 runs (202 atoms): 1,196 to 1,554 s each on 16 vCPUs (AMD EPYC, Intel Xeon).", "r²SCAN relaxation in our DFT code, 2 runs (202 atoms): 671 to 1,023 s each on 16 vCPUs (Intel Xeon).", "r²SCAN single point in our DFT code, 2 runs (202 atoms): 1,036 to 1,721 s each on 16 vCPUs (Intel Xeon)."]}